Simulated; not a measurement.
{"film": "amorphous In–Ga–Zn oxide (In:Ga:Zn = 5:1:3)", "defect": "one added H", "method": "Plane-wave PAW DFT in VASP 6.6.1, with the potentials In_d, Ga_d_GW, Zn, O and H, at 450 eV, in a periodic amorphous cell of about 72 metal atoms, made self-consistent at the one k-point (¼, ¼, ¼). Each run begins with a rough one in PBEsol, which in a charged cell gives a BRMIX warning, as it starts from neutral atoms. Every run is a single point at a structure that r²SCAN relaxed in our DFT code, in a cell that a learned potential had quenched. A defect's structure is a minimum from a search about one site. It needn't be the lowest there, nor its charge the stable one. The cell has one defect for about 100 O, and a uniform background cancels any charge. Its O are matched to the perfect film's by the least movement, which also names any vacant site, and a distance from the defect is from the nearest of that site and its H. r²SCAN and LAK are meta-GGAs, and HSE06 is a screened hybrid. A shift is a core electron's binding energy, as XPS sees it, less its element's mean in the perfect cell. An initial-state shift has no hole, and is that of the depth of r²SCAN's 1s level, for the metals too. A shift with the hole comes from the cost in total energy of taking an electron from one atom's O 1s, In 3d, Ga 2p or Zn 2p shell and out of the cell, while the valence electrons relax, without spin, and the atoms and the other core electrons are held. That cost less the 1s level's depth is set against its mean over eight O, or two atoms of that metal, drawn at random from the perfect cell, and the difference is added to the initial-state shift. A defect's cell is aligned with the perfect one on the levels of the half of the atoms that lie furthest from the defect. The atoms described are any hydroxyl's O, the nearest metal to any H on metal and, where electrons are trapped, the nearby metal or pair of metals whose spheres gain most s electrons in r²SCAN. Beside an H, those must also match the metals that hold the electrons in our DFT code. If that leaves no O or no metal, the most changed one is added, which is that within 4 Å whose 1s level the defect moves most, up or down. In, Ga and Zn count as bonded to O within 2.65, 2.35 and 2.5 Å, and to H within 2.45, 2.2 and 2.25, and H to O within 1.3.", "film's_making": "The film is modelled by 6 cubic, periodic and stoichiometric cells of 168 atoms, with no surface and no hydrogen of their own. A learned potential cooled each from a melt, at 10 K/ps from 1,900 to 700 K, at no pressure. 2 more of this film's cells were dropped for beginning to crystallise. r²SCAN relaxed the cells to zero pressure, though a cube keeps a shear stress of about 1 GPa, and aged them: it put a vacancy (neutral, and +2) or a proton at each O, or a hydride beside each metal atom, relaxed, undid that and relaxed again, and kept any form that was over 0.04 eV lower with no O–O or metal–metal bond. A wider search can still find lower ones. A sputtered or ALD film isn't made so, and its structure may differ.", "known_errors": "An initial-state shift can have the wrong sign beside a defect: in our first 450 or so defects, r²SCAN's hole added 0.4 to 1.0 eV at a hydroxyl, and took 0.3 to 1.0 eV from a metal with trapped electrons, 0.2 ± 0.1 from a hydride's metal and 0.1 ± 0.2 from an O beside a vacancy. Beside a charged defect that was alone, with no free carriers, the shifts would be roughly 0.2 eV higher for each positive charge and lower for each negative one, which can be 100% of them, and that isn't added. The few drawn atoms leave the zero of the shifts with a hole unsure by about 0.04 eV, or 8% of a shift of 0.5 eV. In five defects' cells, a cutoff of 600 eV or four k-points moved r²SCAN's shifts by at most 0.01 eV, or 2% of their mean size. Between gases, such shifts were within about 5% of those of PySCF with all electrons, though each metal had only two or three gases. No larger cell was tried, and no second code has repeated a film.", "lab_check": "Against hydroxyls' measured O 1s shifts in eight crystalline hydroxides and oxyhydroxides, r²SCAN's were 14% (0.16 eV) off on average, mostly too small, which passes our bar of 25%. LAK's and HSE06's were 12% off. In amorphous InGaZnO₄, ZnGa₂O₄ and ZnAl₂O₄, seven separations of O 1s from a metal's line, less the same in that metal's own oxide, were 92% (0.23 eV) off in r²SCAN, which misses that bar, though the sources themselves scatter by 0.1 to 0.3 eV. The shifts of metal–metal bonds in GaSe and InSe had the right sign and were 33% too small, but are too few for a test. No shift at a vacancy or a hydride was checked.", "series": "XPS shifts: added H atoms in amorphous In–Ga–Zn oxide (In:Ga:Zn = 5:1:3)", "cell": {"name": "cell 6, site 130", "atoms_with_no_defect": "In40 Ga8 Zn24 O96", "side_Å": 12.89, "film's_density_g/cm³": 6.31}, "charge": "+1", "hydrogen_is": "a hydroxyl", "atoms_within_4_Å_of_the_defect_or_described_below,_by_their_numbers_in_this_cell,_xyz_in_Å": "H 168: 0.00 0.00 0.00; O 130: -0.88 0.48 0.13; O 109: 1.36 -0.79 -0.38; In 22: -1.38 0.85 -1.89; O 91: 0.50 -1.55 1.92; In 5: 0.15 -2.55 -0.24; Zn 50: -0.28 0.20 2.57; Zn 58: -2.47 -0.64 1.00; In 30: 2.16 1.58 0.59; O 102: 0.03 -0.70 -2.89; O 74: -1.90 -2.42 0.00; Zn 63: 2.39 -1.61 1.17; In 25: 2.08 -0.47 -2.33; O 111: 1.13 1.61 2.53; O 95: 2.61 1.41 -1.46; O 134: -0.21 2.66 -2.02; O 119: -2.22 0.83 2.37; In 38: -2.41 2.45 1.10; O 114: -2.67 -0.83 -2.28; O 164: 3.25 0.15 1.75; O 159: -3.11 2.03 -1.00; O 154: 1.39 3.64 0.60", "atoms": [{"line": "O 1s of atom 130", "is": "a hydroxyl's O", "neighbours_(and_how_many_O_each_metal_has)": "In at 2.11 Å (6 O), Zn at 2.13 Å (5 O); H at 1.008 Å", "from_the_defect_Å": 1.01, "in_the_perfect_film": "In at 2.12 Å (6 O), In at 2.24 Å (6 O), In at 2.24 Å (6 O), Zn at 2.48 Å (5 O)", "moved_from_there_Å": 0.6, "initial-state_shift_in_r²SCAN_eV": 0.67, "of_which_the_change_from_the_perfect_film_eV": 0.76, "shift_with_the_hole_eV": {"r²SCAN": 1.12, "LAK": 1.25, "HSE06": 1.12}}, {"line": "In 3d of atom 38", "is": "the most changed metal within 4 Å", "neighbours": "O at 2.07, 2.13, 2.14, 2.16 and 2.26 Å; nearest metal Zn at 3.09 Å", "from_the_defect_Å": 3.61, "in_the_perfect_film": "O at 2.11, 2.14, 2.15, 2.24, 2.27 and 2.27 Å; nearest metal Zn at 3.05 Å", "moved_from_there_Å": 0.19, "initial-state_shift_in_r²SCAN_eV": 0.22, "of_which_the_change_from_the_perfect_film_eV": 0.31, "shift_with_the_hole_eV": {"r²SCAN": 0.21, "LAK": 0.21, "HSE06": 0.22}}], "other_atoms_within_4_Å": {"columns": "the atom (and its neighbours), its distance from the defect in Å, its initial-state shift in r²SCAN, and the change in that from the perfect film, in eV", "rows": ["O 109 (In2Zn, was In3Zn) 1.62 -0.19 0.19", "In 22 (6 O) 2.49 -0.05 -0.08", "O 91 (In2Zn2) 2.52 -0.07 -0.01", "In 5 (5 O) 2.56 0.11 0.03", "Zn 50 (4 O, was 5 O) 2.60 0.07 0.06", "Zn 58 (5 O, was 4 O) 2.74 0.12 -0.30", "In 30 (5 O, was 6 O) 2.74 0.65 0.30", "O 102 (In2Zn2) 2.97 -0.12 -0.03", "O 74 (In2Zn2) 3.07 0.21 -0.21", "Zn 63 (5 O) 3.11 0.10 0.09", "In 25 (5 O, was 6 O) 3.15 0.03 0.06", "O 111 (In3Zn) 3.21 0.37 0.29", "O 95 (In4) 3.31 0.32 0.27", "O 134 (In3) 3.35 -0.20 0.14", "O 119 (InZn3) 3.35 -0.12 -0.07", "O 114 (InGaZn) 3.61 -0.46 -0.09", "O 164 (In3Zn) 3.70 0.36 0.33", "O 159 (In4) 3.85 0.31 0.17", "O 154 (In3Ga) 3.95 0.43 0.08"]}, "initial-state_shifts_in_r²SCAN_of_the_cell's_95_O_other_than_a_hydroxyl's": {"mean_change_from_the_perfect_film_of_the_12_within_4_Å_eV": 0.09, "greatest_eV": {"here": 0.6, "at_the_same_sites_in_the_perfect_film": 0.65}, "number_over_+0.8_eV": {"here": 0, "at_the_same_sites_in_the_perfect_film": 0}}, "rough_addition_to_the_shifts_beside_the_defect_if_it_were_alone,_with_no_background_or_free_carriers,_as_a_point_charge_in_the_film's_calculated_static_permittivity_eV": 0.18, "mean_seconds_for_one_hole_on_16_vCPUs,_with_the_last_two_starting_from_r²SCAN's_orbitals": {"the start in PBEsol": 216, "r²SCAN": 386, "LAK": 440, "HSE06": 2236}, "run_times": ["r²SCAN ground state, with core levels and field gradients, in VASP, 2 runs (168 to 169 atoms): 761 to 766 s each on 16 vCPUs (AMD EPYC).", "single points with a core hole in r²SCAN, then LAK, then HSE06, in VASP, 2 runs (169 atoms): 2,916 to 3,643 s each on 16 vCPUs (AMD EPYC, Intel Xeon).", "LAK ground state, with core levels and field gradients, in VASP (169 atoms): 1,057 s on 16 vCPUs (AMD EPYC).", "HSE06 ground state, with core levels and field gradients, in VASP (169 atoms): 2,532 s on 16 vCPUs (Intel Xeon)."]}